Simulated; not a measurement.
{"formula": "LaMn9Si4", "space_group": "I4/mcm", "property": "magnetic ground state among collinear orders", "method": {"name": "r²SCAN", "program": "dft", "known_error": "On metals of V to Ni other than oxides and halides in our tests, it told rightly whether a magnet has a net moment or is an antiferromagnet in 82 of 96, made strong magnets' net moments 14% too large on average, and gave moments to 13 of 22 that have no magnetic order. Its competing phases and elements may have used any of our builds. Put on one zero, their energies agreed within 0.13 meV per atom in nine of ten, but about one magnetic run in fifty ended in another state."}, "notes": ["The moments are spins alone, and a site's is that within a sphere whose radius is about 0.4 of its atom's shortest bond.", "A label such as Mn1 counts that element's sites, in the structure's order.", "Plain r²SCAN's moments in the antiferromagnetic metals that we tested were about right where the measured ones are large, but 1 to 2 μB too high where those are about 2 μB or less. Plain r²SCAN also gives moments, small or large, to many metals that have no magnetic order.", "r²SCAN's large moments on Mn made several metals' volumes over 5% too large in our tests."], "caution": "Some of these results are doubtful; see the notes after them.", "values": {"magnetic_order": "antiferromagnetic", "kind_of_order_is_decided_in_this_method": true, "net_moment_μB_per_formula_unit": 0.0, "site_moments_μB": {"Mn1": [0.76, -0.76], "Mn2": [3.19, -3.19], "Mn3": [2.99, -2.99]}, "list_of_orders": [{"order": "spins opposed in all of the Mn2–Mn2 pairs at 2.51 Å and all of the Mn3–Mn3 pairs at 2.64 Å (3.2 μB on only 8/9 of the Mn)", "energy_meV_per_magnetic_atom": -99}, {"order": "the ground state's order (spins opposed in none of the Mn1–Mn2 pairs at 2.50 Å, all of the Mn2–Mn2 pairs at 2.51 Å, all of the Mn1–Mn3 pairs at 2.54 Å and none of the Mn3–Mn3 pairs at 2.64 Å)", "energy_meV_per_magnetic_atom": -89}, {"order": "spins opposed in none of the Mn1–Mn2 pairs at 2.50 Å, all of the Mn2–Mn2 pairs at 2.51 Å, half of the Mn1–Mn3 pairs at 2.54 Å and none of the Mn3–Mn3 pairs at 2.64 Å", "energy_meV_per_magnetic_atom": -84}, {"order": "spins opposed in all of the Mn1–Mn2 pairs at 2.50 Å, all of the Mn2–Mn2 pairs at 2.51 Å, 3/4 of the Mn1–Mn3 pairs at 2.54 Å and half of the Mn3–Mn3 pairs at 2.64 Å", "energy_meV_per_magnetic_atom": -65}, {"order": "spins opposed in all of the Mn1–Mn2 pairs at 2.50 Å, none of the Mn2–Mn2 pairs at 2.51 Å, none of the Mn1–Mn3 pairs at 2.54 Å and none of the Mn3–Mn3 pairs at 2.64 Å", "energy_meV_per_magnetic_atom": 0}]}, "structure": {"cell": {"a": 8.181, "c": 12.113}, "sites": [["La", "4a", 0, 0, 0.25], ["Mn", "4d", 0, 0.5, 0], ["Mn", "16k", 0.0681, 0.1998, 0], ["Mn", "16l", 0.1272, 0.6272, 0.3191], ["Si", "16l", 0.1647, 0.6647, 0.119]], "relaxed_in": "r²SCAN", "starting_structure": "a calculated one from the Alexandria database"}, "ground_state": {"method": "r²SCAN", "program": "dft", "energy_above_hull_meV_per_atom": 39}, "notes_on_the_results": {"notes": ["By their coarse meshes of k-points, the list's energies can be several meV off.", "Spins are opposed in all of the Mn2–Mn2 pairs at 2.44 Å and in none of the Mn1–Mn2 pairs at 2.52 Å.", "This is the lowest state found from 90 collinear starts. The list's distances and energies, per Mn, are from rougher runs with fewer k-points, on the structure relaxed from parallel spins. With the two compared states relaxed and with the full k-points, this state lies 112 meV per Mn below the state that parallel spins led to. The order that is lowest in the list ends 2.5 meV per Mn above this one. Some spins of a parallel start turned over by themselves, so there is no relaxed parallel state to compare with. One of the rougher runs did end with its spins parallel on Mn2 and Mn3 with Mn1 opposed, at +99 on the list's scale. The list leaves out further states, from −80 up."]}}